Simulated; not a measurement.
{"formula": "CuBeGaSe3", "space_group": "Cm", "property": "relaxed structure and formation energy", "method": {"name": "r²SCAN", "program": "dft", "known_error": "On compounds other than oxides and halides in our tests, it missed measured formation enthalpies by 0.06 eV per atom and volumes by 1.6% on average. Its competing phases and elements may have used one too. Put on one zero, their energies agreed within 0.13 meV per atom in nine of ten, but about one magnetic run in fifty ended in another state."}, "notes": ["A learned potential took the relaxation's first steps, and DFT finished it. No distortion of lower symmetry was looked for, except any that an order of spins or orbitals brings, so the crystal may be unstable against one.", "The hull is built from a list of measured and predicted phases of these elements, in the same method. Most of those were relaxed by a learned potential and then loosely by DFT, which in a few left the potential's cell as it was.", "In our tests the cohesive energies of 22 transition metals missed by 0.4 eV per atom on average, and a compound carries its elements' errors in proportion.", "A label such as Se1 counts that element's sites, in the structure's order.", "The formation energy is relative to fcc Cu, hcp Be, α-Ga and trigonal Se.", "Our list of phases has no other structure of this formula, so none was compared.", "r²SCAN puts Cu's and Ag's filled d levels too high, so such a compound's gap is typically 0.6 to 1.1 eV too narrow, and can close."], "structure": {"cell": {"a": 12.736, "b": 3.841, "c": 5.482, "beta": 115.42}, "sites": [["Cu", "2a", 0, 0, 0], ["Be", "2a", 0.3395, 0, 0.3417], ["Ga", "2a", 0.6694, 0, 0.6829], ["Se", "2a", 0.1771, 0, 0.4139], ["Se", "2a", 0.4933, 0, 0.7338], ["Se", "2a", 0.8373, 0, 0.1153]], "relaxed_in": "r²SCAN", "before_relaxation": {"source": "a calculated one, made by putting other elements into a structure from the Materials Project or the Crystallography Open Database and relaxing it with the learned potential PET-OMat", "space_group": "Cm", "cell": {"a": 12.852, "b": 3.884, "c": 5.511, "beta": 115.36}, "sites": [["Cu", "2a", 0, 0, 0], ["Be", "2a", 0.3407, 0, 0.3453], ["Ga", "2a", 0.6708, 0, 0.6864], ["Se", "2a", 0.1785, 0, 0.4142], ["Se", "2a", 0.4934, 0, 0.7372], ["Se", "2a", 0.8394, 0, 0.1225]]}}, "values": {"formation_energy_eV_per_atom": -0.669, "energy_above_hull_meV_per_atom": 27, "cohesive_energy_eV_per_atom": 3.69, "band_gap_eV": 1.03, "gap_is_direct": false, "least_direct_gap_eV": 1.05, "density_g_per_cm3": 5.2, "volume_Å3_per_atom": 20.18, "magnetic_order": "none", "dimensions_of_bonding": 3, "is_polar": true, "nearest_neighbours_Å": {"Be–Se": 2.2, "Ga–Se": 2.38, "Cu–Se": 2.39}, "neighbours": {"Cu": "4 Se (2 at 2.39, 1 at 2.41 and 1 at 2.42 Å) [CuSe₄ tetrahedron]", "Be": "4 Se (1 at 2.20, 1 at 2.27 and 2 at 2.28 Å) [BeSe₄ tetrahedron, angles 107 to 115°]", "Ga": "4 Se (1 at 2.38, 1 at 2.42 and 2 at 2.45 Å) [GaSe₄ tetrahedron, angles 103 to 112°]", "Se1": "1 Be at 2.27 Å, 1 Cu at 2.42 Å and 2 Ga at 2.45 Å", "Se2": "1 Be at 2.20 Å, 1 Ga at 2.38 Å and 2 Cu at 2.39 Å", "Se3": "2 Be at 2.28 Å, 1 Cu at 2.41 Å and 1 Ga at 2.42 Å"}, "shortest_distances_of_other_pairs_Å": {"Be–Ga": 3.8, "Cu–Ga": 3.8, "Cu–Be": 3.82, "Cu–Cu": 3.84, "Be–Be": 3.84, "Ga–Ga": 3.84}, "lowest_mixture_of_other_formulas": [{"formula": "CuGaSe2", "space_group": "I-42d", "share_of_atoms": 0.667, "formation_energy_eV_per_atom": -0.575, "structure_is_from": "the Materials Project"}, {"formula": "BeSe", "space_group": "F-43m", "share_of_atoms": 0.333, "formation_energy_eV_per_atom": -0.939, "structure_is_from": "the Materials Project"}], "energy_above_that_mixture_meV_per_atom": 27}, "notes_on_the_results": {"notes": ["Through its 4 Se, Cu shares corners with 2 Cu (Cu–Se–Cu 107°), 5 Be and 5 Ga. Through its 4 Se, Be shares corners with 5 Cu, 2 Be (Be–Se–Be 115°) and 5 Ga. Through its 4 Se, Ga shares corners with 5 Cu, 5 Be and 2 Ga (Ga–Se–Ga 103°).", "No moments survive from a start with parallel spins.", "The band gap is indirect, from the zone-boundary point k = (1, 0, 0) to Γ. The least direct gap lies at Γ. Here k is in the reciprocal axes of the conventional cell."]}, "run_times": {"relaxation_and_ground_state": ["r²SCAN single point, 2 runs (6 atoms): 10 s (72 k-points, spin-polarised) and 32 s (320 k-points) on 4 vCPUs (Intel Xeon).", "r²SCAN relaxation (6 atoms, 72 k-points, 5 steps): 18 s on 4 vCPUs (Intel Xeon Platinum 8259CL).", "r²SCAN single point with band energies, 2 runs (6 atoms, 72 k-points): 6 s (bands at 16 k-points) and 20 s (bands at 141 k-points) on 4 vCPUs (AMD EPYC).", "Together these used 5.7 vCPU-minutes."]}}